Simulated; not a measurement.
{"formula": "C10H12N2O8S2", "space_group": "P-1", "property": "refractive index and optical absorption", "method": {"name": "r²SCAN+rVV10 by independent particles, moved to HSE06's gap, without excitons, local fields, phonons or spin–orbit coupling", "program": "dft", "known_error": "In our tests on three crystals of molecules or rare-gas atoms the refractive index was 6 to 9% too high, partly because their relaxed cells are denser than the measured ones."}, "notes": ["Local fields, which are strong in a molecule or a molecular ion, would lower the index most along its bonds, and can halve the birefringence, though they hardly changed a carbonate's.", "The onsets rest on HSE06's gap, which is too narrow in such crystals, and leave out excitons, which lower a real edge and so take back much of that error, or reverse it. In our two tests, that gap lay 0.3 and 0.4 eV above the measured edge of absorption.", "Coordinates of k are in the reciprocal axes of the conventional cell.", "The remaining notes are on the crystal's structure and ground state.", "In a crystal of molecules, the gap in r²SCAN+rVV10 was typically 35 to 45% narrower than by G₀W₀ in our tests."], "structure": {"cell": {"a": 6.837, "b": 6.81, "c": 7.863, "alpha": 71.51, "beta": 87.27, "gamma": 78.82}, "sites": [["C", "2i", 0.0399, 0.2384, 0.0243], ["C", "2i", 0.0487, 0.2567, 0.3684], ["C", "2i", 0.1209, 0.782, 0.6964], ["C", "2i", 0.125, 0.7923, 0.8699], ["C", "2i", 0.2104, 0.2847, 0.2578], ["H", "2i", 0.048, 0.2351, 0.8874], ["H", "2i", 0.0555, 0.2644, 0.5033], ["H", "2i", 0.2494, 0.804, 0.6114], ["H", "2i", 0.2552, 0.8212, 0.9233], ["H", "2i", 0.3201, 0.3072, 0.006], ["H", "2i", 0.3477, 0.3165, 0.2958], ["O", "2i", 0.2419, 0.7907, 0.2892], ["O", "2i", 0.4349, 0.092, 0.7574], ["O", "2i", 0.4521, 0.4063, 0.5291], ["O", "2i", 0.4865, 0.392, 0.8457], ["N", "2i", 0.2005, 0.2768, 0.0904], ["S", "2i", 0.4548, 0.7399, 0.2697]], "relaxed_in": "r²SCAN+rVV10", "starting_structure": "a measured one from the Crystallography Open Database"}, "values": {"refractive_index_at_long_wavelengths": 1.67, "electronic_permittivity": 2.77, "refractive_index_at_589_nm": 1.69, "refractive_index_at_589_nm_by_polarisation": {"at 35° from b": 1.54, "at 20° from c": 1.75, "at 29° from a": 1.77}, "birefringence_at_long_wavelengths": 0.222, "birefringence_at_589_nm": 0.239, "abbe_number": 37, "onset_of_direct_absorption_at_1_per_μm_eV": 5.26, "onset_above_band_gap_eV": 0.2, "onset_of_direct_absorption_at_10_per_μm_eV": 5.6, "direct_absorption_at_589_nm_per_μm": 0, "efficiency_of_an_ideal_solar_cell_0.5_μm_thick_by_direct_absorption_percent": 0.0}, "ground_state": {"method": "r²SCAN+rVV10", "program": "dft", "energy_above_hull_meV_per_atom": 291, "magnetic_order": "none"}, "notes_on_the_results": {"notes": ["Every transition is moved up by 1.30 eV, which makes the least direct gap 5.12 eV, as in HSE06. The band gap in HSE06 is 5.06 eV, and without phonons nothing is absorbed between the two.", "The transition across r²SCAN+rVV10's least direct gap, at the zone-boundary point k = (0, 0.5, 0.5), is forbidden or nearly so: its Kane energy 2|p|²/m is under 0.01 eV. The first transition at that point whose mean Kane energy is 1 eV or more lies 0.49 eV higher.", "Some polarisation reaches 1 per μm at 5.15 eV, and at 5.85 eV all of them do, a spread of 0.70 eV. The first polarisation lies at 40° from a and the last at 49° from a, 32° apart. In between, the strongest absorption falls back to 1.2 per μm, at 5.24 eV.", "Up to 12 eV, the mean ε₂, smoothed by 0.1 eV, has 5 peaks, of which the lowest in energy and the most prominent are 2.2 at 5.8 eV, 4.7 at 6.9 eV, 1.9 at 10.1 eV and 2.1 at 10.7 eV."]}, "run_times": {"this_property": ["HSE06 single point with band energies (34 atoms, 18 k-points, bands at 6 k-points): 11 s on 16 vCPUs (AMD EPYC).", "r²SCAN+rVV10 single point with independent-particle optics (34 atoms, 48 k-points, 144 bands, k·p interpolation between the k-points): 21 s on 16 vCPUs (AMD EPYC).", "r²SCAN+rVV10 single point with independent-particle optics (34 atoms, 48 k-points, 1 k-point for the optics, 52 empty bands): 14 s on 16 vCPUs (AMD EPYC).", "Together these used 12 vCPU-minutes."]}}